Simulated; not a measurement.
{"property": "formation energy and charge levels of a defect in a 2D semiconductor or insulator", "host": "monolayer MoS₂ (2H) under 4% biaxial tension", "formula": "MoS2", "defect": "an adatom of Au", "symbol": "Au_ad", "series": ["Adatoms on monolayer MoS₂ under 4% biaxial tension, with what is put in changing", "Au_ad in monolayer MoS₂, with the biaxial strain changing"], "method": "Plane-wave PAW DFT in our DFT code, on a free-standing monolayer that repeats only in its plane, with no symmetry and no vibrations. r²SCAN+rVV10 made 96 rough relaxations in a cell of 48 sites at one k-point, from different sites, remade bonds, random moves and net spins, and from the lowest neutral shapes among 120 relaxations in the learned potential PET-MAD and in another. r²SCAN+rVV10 relaxed the lowest few at each charge in the main cell of 108 sites at Γ, and HSE06, which has no dispersion here, relaxed the lowest few of those, and each charge's shape at the next. r²SCAN+rVV10 also tried HSE06's lowest. rev-vdW-DF2 relaxed only r²SCAN+rVV10's lowest, or failing that HSE06's. Each of these three functionals has its own lattice, which is strained and held. Forces were brought under 0.025 eV/Å. The charges from −2 to +2 were tried. The screened hybrid is a single point on HSE06's structure. It is r²SCAN with a share of exact exchange that follows the sheet's calculated screening, from 5% at short range to 100% at long range. Spin–orbit coupling is only in the values that name it, which are single points with any moment along the normal. Each listed charge's lowest state in the main cell was tested by our DFT code's search for lower electronic states. A charged cell is corrected to a lone defect by our own form of the dielectric-slab correction (after Komsa and others, Phys. Rev. X 4, 031044), with r²SCAN+rVV10's static polarisabilities and the far atoms' potentials.", "lab_check_and_known_error": "This kind missed its lab check for levels, sites and ionisation energies, and passed it for the type of doping. The levels were measured by tunnelling in Mo and W dichalcogenides on substrates, while these sheets are free, and are themselves uncertain by 0.1 to 0.35 eV. With spin–orbit shifts added, HSE06's one-electron levels missed 21 measured depths by 0.30 eV on average (14% of the gap, against a mark of 10%), mostly by being shallower, and ordered 87% of clearly different pairs rightly. Its charge transition levels missed 12 by 0.29 eV (15%), the screened hybrid's by 0.27 (14%), and both ordered only 55% rightly. HSE06 had the measured type of doping in 24 of 26 cases, and the site, shape or spin in 10 of 14, some of them measured on thicker crystals, and two hosts' ionisation energies missed by 3% on average. Before doubtful measurements were set aside those were 25 of 29, 10 of 15 and, for three hosts, 6%. No formation energy was checked against a measurement. In r²SCAN+rVV10, and mostly in Mo and W dichalcogenides, a cell about twice as large moved formation energies and levels by 0.02 eV on average (under 1% of the mean energy or gap), though a shallow carrier's can move by 0.2. In that functional VASP repeated 49 formation energies to 0.02 eV on average (0.7% of their mean size), and 99 levels to under 0.01 eV (0.3% of the gap). In 59 cases from across this kind, a search with three times the starts found an HSE06 state that was over 0.1 eV lower (4% of a typical gap) at 10 of 195 charges, by up to 0.85 eV, though at none in a Mo or W dichalcogenide.", "definitions": "A defect counts as named while its guests stay near their sites and no other atom leaves its own by most of a bond. Other defects of the same atoms, such as swaps, weren't searched in full. Charge transition levels are thermodynamic, between the lowest shapes and spins found at each charge, and include the weakly screened energy of charging a sheet in vacuum. Of the band gaps, only the screened hybrid's and G₀W₀'s have that energy too, so a level just beyond another method's edge (a negative depth) can be inside a free sheet's gap. The screened hybrid's depths can be a few tenths of an eV too large, as its gap is mostly wider than G₀W₀'s and lacks spin–orbit coupling. A substrate or a dielectric would narrow the gap, and make donors and acceptors shallower. A carrier spreads over the cell if its mean weight on the outer half of the atoms is over 60% of that on all. A charge that is only such a carrier isn't counted, and a method that doesn't hold a charge has no value for its levels. A defect that is positive at mid-gap acts as a donor, and one that is negative as an acceptor, while a neutral one may still be a deep trap. There two charges are given where a level lies within 0.1 eV, and a neutral defect's spread carrier counts as given up. The screening length is 2π times the in-plane polarisability. One-electron levels are Kohn–Sham eigenvalues above that method's valence band, aligned by the far atoms with no charge correction. They're among the ten bands on either side of the last filled one, less those that spread over the cell. Without spin or spin–orbit coupling each holds two electrons. HSE06's solid reservoirs have r²SCAN+rVV10's cells, which are scaled to its own minimum unless they hold layers, chains or molecules. In a limit that is rich in one of the host's elements, the monolayer sets the other's, and no further compound is considered. A method in which the monolayer is unstable against its elements has no such limits. Heights count from the bent sheet, and nearest atoms are in Å from the defect's middle, with z along the normal. Moments are Hirshfeld's. A small v is a vacancy.", "notes": ["At the charge +2, r²SCAN+rVV10 didn't hold a further hole at the defect.", "In HSE06 the level to the charge -1 lies well inside the conduction band, and isn't listed.", "At the charge -2, r²SCAN+rVV10 didn't hold a further electron at the defect."], "host_values": {"lattice_constants_Å": {"HSE06": [3.276], "r²SCAN+rVV10": [3.299], "rev-vdW-DF2": [3.297]}, "bonds_in_HSE06_Å": {"Mo–S": [2.42]}, "band_gap_eV": {"HSE06": 1.29, "screened hybrid": 1.76, "r²SCAN+rVV10": 0.88, "rev-vdW-DF2": 0.9, "r²SCAN+rVV10 with spin–orbit coupling": 0.88}, "valence_band_from_the_vacuum_eV": {"HSE06": -6.16, "screened hybrid": -6.36, "r²SCAN+rVV10": -5.9, "rev-vdW-DF2": -5.94, "r²SCAN+rVV10 with spin–orbit coupling": -5.9}, "static_screening_length_in_r²SCAN+rVV10_Å": 46.4, "formation_energy_eV_per_formula_unit": {"HSE06": -2.77, "r²SCAN+rVV10": -2.63, "rev-vdW-DF2": -2.54}}, "formation_energy_when_neutral_eV": {"from fcc Au": {"HSE06": 2.44, "r²SCAN+rVV10": 2.74, "rev-vdW-DF2": 2.43}}, "energy_released_as_the_free_neutral_atom_joins_the_sheet_eV": {"HSE06": 0.48, "r²SCAN+rVV10": 1.07, "rev-vdW-DF2": 0.94}, "charge_with_the_Fermi_level_at_mid_gap": {"HSE06": "+1 or 0", "screened hybrid": "0", "r²SCAN+rVV10": "0", "rev-vdW-DF2": "0"}, "charges_stable_within_the_gap": {"HSE06": [1, 0], "screened hybrid": [1, 0]}, "charge_transition_levels": [{"transition": "(+1/0)", "from_the_vacuum_eV": {"HSE06": -5.59, "screened hybrid": -5.68, "r²SCAN+rVV10": -5.68, "rev-vdW-DF2": -5.75, "r²SCAN+rVV10 with spin–orbit coupling": -5.7}, "above_the_valence_band_eV": {"HSE06": 0.57, "screened hybrid": 0.68, "r²SCAN+rVV10": 0.22, "rev-vdW-DF2": 0.19, "r²SCAN+rVV10 with spin–orbit coupling": 0.2}, "below_the_conduction_band_eV": {"HSE06": 0.72, "screened hybrid": 1.08, "r²SCAN+rVV10": 0.66, "rev-vdW-DF2": 0.72, "r²SCAN+rVV10 with spin–orbit coupling": 0.67}}], "agreement_of_the_methods": "HSE06, r²SCAN+rVV10 and rev-vdW-DF2 agree on the sign of the formation energy from the elements, and span 0.31 eV, or 11% of the largest. HSE06, screened hybrid, r²SCAN+rVV10 and rev-vdW-DF2 agree on its charge at mid-gap, though a level lies close to there. From the vacuum, the 4 functionals' (+1/0) levels span 0.16 eV, or 12% of HSE06's gap.", "states": [{"charge": 1, "method": "HSE06", "net_spin_μB": 0, "structure": "One Au lies 2.18 Å beyond the sheet's outer plane of atoms, in line with a site of S along the normal, with 1 S at 2.25 Å.", "Bader_charges_e": ["Au +0.34"], "one_electron_levels_in_the_gap_eV": {"HSE06": ["1.02: empty, 58% on Au, 24% on S, 18% on Mo"], "r²SCAN+rVV10 with spin–orbit coupling": ["0.57 (×2): empty"]}, "charge_correction_eV": 0.87, "nearest_atoms": ["Au 0.00 0.00 3.70", "S 0.00 0.00 1.45", "S 1.65 2.85 1.52", "S 3.30 0.00 1.52", "S -1.65 2.85 1.52", "S 1.64 -2.86 1.52", "S -3.30 0.00 1.52", "S -1.65 -2.86 1.52"], "next_states_found": [{"higher_by_eV": {"HSE06": 0.09}, "net_spin_μB": 0, "structure": "One Au lies 1.86 Å beyond the sheet's outer plane of atoms, bridging two atoms, with 2 S at 2.48 Å."}]}, {"charge": 0, "method": "HSE06", "net_spin_μB": 1, "structure": "One Au lies 2.34 Å beyond the sheet's outer plane of atoms, leaning from its nearest atom, with 1 S at 2.37 Å.", "largest_moments_μB": ["Au 0.65", "S 0.07", "Mo 0.07"], "Bader_charges_e": ["Au -0.04"], "one_electron_levels_in_the_gap_eV": {"HSE06": ["0.97: up, filled, 59% on Au, 23% on S, 18% on Mo"], "r²SCAN+rVV10 with spin–orbit coupling": ["0.66: filled"]}, "nearest_atoms": ["Au 0.00 0.00 3.85", "S 0.29 0.17 1.51", "S -1.35 -2.67 1.52", "S -2.99 0.18 1.52", "S 1.94 -2.67 1.52", "S -1.35 3.02 1.52"]}], "lowest_neutral_shapes_of_the_search": [{"method": "r²SCAN+rVV10, roughly, in the small cell", "above_the_lowest_eV": 0.0, "net_spin_μB": 1, "structure": "One Au lies 2.22 Å beyond the sheet's outer plane of atoms, leaning from its nearest atom, with 1 S at 2.30 Å."}, {"method": "r²SCAN+rVV10, roughly, in the small cell", "above_the_lowest_eV": 0.0, "net_spin_μB": 1, "structure": "One Au lies 2.27 Å beyond the sheet's outer plane of atoms, in line with a site of S along the normal, with 1 S at 2.29 Å."}, {"method": "r²SCAN+rVV10, roughly, in the small cell", "above_the_lowest_eV": 0.05, "net_spin_μB": 1, "structure": "One Au lies 1.94 Å beyond the sheet's outer plane of atoms, bridging two atoms, with 2 S at 2.56 Å."}, {"method": "r²SCAN+rVV10, roughly, in the small cell", "above_the_lowest_eV": 0.14, "net_spin_μB": 1, "structure": "One Au lies 1.83 Å beyond the sheet's outer plane of atoms, in line with a site of Mo along the normal, with 3 S at 2.63 (×2) and 2.66 Å and 1 Mo at 3.35 Å."}], "run_times": ["r²SCAN+rVV10 single point in our DFT code (48 atoms): 20 s on 4 vCPUs (AMD EPYC).", "r²SCAN+rVV10 rough relaxations of the search, up to eight in turn, in our DFT code, 19 runs (49 atoms): 55 to 4,182 s each on 4 vCPUs (AMD EPYC, Intel Xeon).", "relaxations with a learned potential, and not DFT (49 atoms): 12 s on one shared H100.", "relaxations with the learned potential PET-MAD, and not DFT (49 atoms): 98 s on 16 vCPUs (AMD EPYC).", "r²SCAN+rVV10 single point in our DFT code, 5 runs (108 to 109 atoms): 23 to 230 s each on 16 vCPUs (AMD EPYC, Intel Xeon).", "r²SCAN+rVV10 relaxation in our DFT code, 16 runs (109 atoms): 33 to 1,069 s each on 16 vCPUs (AMD EPYC, Intel Xeon).", "HSE06 single point in our DFT code (108 atoms): 11 s on one H200.", "HSE06 relaxation in our DFT code, 10 runs (109 atoms): 14 to 27 s each on one H100.", "HSE06 search for a lower electronic state in our DFT code, 4 runs (109 atoms): 39 to 209 s each on one H100.", "r²SCAN+rVV10 search for a lower electronic state in our DFT code, 4 runs (109 atoms): 476 to 1,730 s each on 16 vCPUs (AMD EPYC, Intel Xeon).", "screened hybrid single point in our DFT code (108 atoms): 22 s on one H200.", "screened hybrid single point with a search for a lower electronic state in our DFT code, 3 runs (109 atoms): 47 to 73 s each on one H100.", "rev-vdW-DF2 single point in our DFT code (108 atoms): 31 s on 16 vCPUs (AMD EPYC).", "rev-vdW-DF2 relaxation with a search for a lower electronic state in our DFT code, 3 runs (109 atoms): 91 to 343 s each on 16 vCPUs (AMD EPYC, Intel Xeon).", "r²SCAN+rVV10 spin–orbit single point in our DFT code (108 atoms): 16 s on one H200.", "r²SCAN+rVV10 spin–orbit single point with a search for a lower electronic state in our DFT code, 3 runs (109 atoms): 16 to 25 s each on one H100."]}